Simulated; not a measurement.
{"formula": "KMgCoCl5", "space_group": "C2/c", "property": "band gap", "method": {"name": "HSE06, without phonons or spin–orbit coupling", "program": "dft", "known_error": "In our tests on 44 magnetic insulators of 3d metals, HSE06 missed the measured gap, mostly an edge of absorption, by 0.7 eV on average, and was usually too wide."}, "notes": ["Whether the gap is direct is judged in the zone of the magnetic cell, which is twice as large as the crystal's primitive cell and folds its bands.", "Excitations within a partly filled d shell can absorb light far below this gap.", "The remaining notes are on the crystal's structure and ground state.", "r²SCAN+U+rVV10 can choose the wrong magnetic order, or give one to a crystal that really has none."], "structure": {"cell": {"a": 8.444, "b": 11.301, "c": 9.017, "beta": 111.7}, "sites": [["K", "4e", 0, 0.3445, 0.25], ["Mg", "4a", 0, 0, 0], ["Co", "4e", 0, 0.6856, 0.25], ["Cl", "4e", 0, 0.0733, 0.25], ["Cl", "8f", 0.1161, 0.2019, 0.6078], ["Cl", "8f", 0.1897, 0.4298, 0.9433]], "relaxed_in": "r²SCAN+U+rVV10 (U = 2.3 eV on Co)", "starting_structure": "a calculated one from the Alexandria database"}, "values": {"band_gap_eV": 4.81, "gap_type": "direct", "least_direct_gap_eV": 4.81, "sizes_of_the_largest_moments_within_atomic_spheres_μB": {"Co": 2.6}}, "ground_state": {"method": "r²SCAN+U+rVV10", "program": "dft", "energy_above_hull_meV_per_atom": 37, "band_gap_eV": 3.77, "magnetic_order": "antiferromagnetic"}, "run_times": {"this_property": ["HSE06 single point with band energies (32 atoms, 8 k-points, bands at 7 k-points, spin-polarised): 88 s on 32 vCPUs (Intel Xeon)."]}}